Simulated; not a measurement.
{"formula": "BaCu2S2", "space_group": "Pnma", "property": "phonon spectrum", "method": {"name": "harmonic phonons by finite displacements in r²SCAN", "program": "The DFT code for the forces and phonopy 4.13 for the interpolation, with our own scripts for the force constants and sums", "known_error": "In our tests of r²SCAN on insulators without moments, the highest optical frequency at Γ, without any longitudinal shift, was typically 1.3% from the measured one (91 crystals) and the entropy at 298 K 1.2% (62), with nine in ten within about 6 and 4%, but one soft polar mode was 30% too low."}, "notes": ["The force constants are from frozen waves at 9 distinct wavevectors, on a superlattice that is at least 16 Å across.", "The LO–TO splitting is from Born charges and ε∞ found by perturbation theory with r²SCAN.", "The sums over the modes are given whether or not the crystal survives to each temperature, and leave out anharmonicity and thermal expansion.", "An instability between the calculated wavevectors could be missed, as could a weak one to a uniform strain.", "The Debye temperature is that of a Debye spectrum with the same mean frequency, and can lie far from the usual one, which rests on the sound waves.", "The dispersion's lines are in the reciprocal axes of the conventional cell, and run from Γ up to the wave that doubles the primitive cell. A point with * is interpolated, which is least sure for the lowest branches, and can make a real mode imaginary. At ζ = 0 the longitudinal modes have their shift for that direction.", "Wavevectors q are in the reciprocal axes of the conventional cell.", "The remaining notes are on the crystal's structure and ground state.", "A real form can lie above another if it is made at high pressure or temperature. DFT can also misrank two forms, as r²SCAN puts rutile above anatase, and hcp Co above bcc.", "r²SCAN puts Cu's and Ag's filled d levels too high, so such a compound's gap is typically 0.6 to 1.1 eV too narrow, and can close."], "values": {"has_imaginary_modes": false, "highest_frequency_cm-1": 300, "optical_frequencies_at_gamma_cm-1": [47, 48, 64, 65, 65, 70, 73, 74, 77, 78, 81, 81, 86, 86, 87, 87, 89, 96, 97, 98, 99, 102, 103, 105, 112, 114, 116, 118, 122, 131, 132, 136, 139, 158, 160, 161, 163, 191, 193, 196, 199, 204, 214, 225, 235, 241, 251, 253, 256, 260, 268, 268, 272, 274, 275, 290, 295], "frequencies_at_zone_boundary_cm-1": {"q = (0, 0, 1/2)": [33, 33, 36, 36, 66, 66, 67, 67, 72, 72, 74, 74, 79, 79, 84, 84, 86, 86, 91, 91, 91, 91, 98, 98, 100, 100, 103, 103, 114, 114, 122, 122, 131, 131, 134, 134, 161, 161, 163, 163, 195, 195, 198, 198, 223, 223, 234, 234, 252, 252, 254, 254, 268, 268, 268, 268, 276, 276, 294, 294], "q = (1/2, 0, 0)": [35, 35, 46, 46, 56, 56, 60, 60, 69, 69, 75, 75, 80, 80, 83, 83, 87, 87, 90, 90, 92, 92, 97, 97, 103, 103, 104, 104, 118, 118, 124, 124, 133, 133, 136, 136, 162, 162, 176, 176, 194, 194, 206, 206, 208, 208, 228, 228, 248, 248, 252, 252, 268, 268, 269, 269, 276, 276, 292, 292], "q = (1/2, 0, 1/2)": [46, 46, 50, 50, 55, 55, 55, 55, 74, 74, 77, 77, 84, 84, 86, 86, 87, 87, 92, 92, 93, 93, 97, 97, 102, 102, 103, 103, 108, 108, 117, 117, 135, 135, 136, 136, 162, 162, 176, 176, 192, 192, 194, 194, 213, 213, 238, 238, 252, 252, 256, 256, 258, 258, 268, 268, 279, 279, 294, 294], "q = (0, 1/2, 0)": [63, 63, 72, 72, 73, 73, 76, 76, 81, 81, 83, 83, 84, 84, 86, 86, 89, 89, 92, 92, 102, 102, 109, 109, 109, 109, 111, 111, 118, 118, 132, 132, 136, 136, 139, 139, 196, 196, 198, 198, 213, 213, 216, 216, 237, 237, 240, 240, 247, 247, 258, 258, 271, 271, 274, 274, 298, 298, 299, 299], "q = (0, 1/2, 1/2)": [63, 63, 70, 70, 73, 73, 73, 73, 81, 81, 81, 81, 86, 86, 87, 87, 91, 91, 98, 98, 102, 102, 102, 102, 110, 110, 113, 113, 119, 119, 130, 130, 138, 138, 140, 140, 195, 195, 197, 197, 213, 213, 216, 216, 234, 234, 237, 237, 257, 257, 261, 261, 270, 270, 270, 270, 298, 298, 299, 299], "q = (1/2, 1/2, 0)": [65, 65, 65, 65, 75, 75, 75, 75, 78, 78, 78, 78, 87, 87, 87, 87, 96, 96, 96, 96, 104, 104, 104, 104, 109, 109, 109, 109, 127, 127, 127, 127, 137, 137, 137, 137, 192, 192, 192, 192, 217, 217, 217, 217, 241, 241, 241, 241, 254, 254, 254, 254, 271, 271, 271, 271, 299, 299, 299, 299], "q = (1/2, 1/2, 1/2)": [66, 66, 66, 66, 70, 70, 70, 70, 79, 79, 79, 79, 90, 90, 90, 90, 96, 96, 96, 96, 103, 103, 103, 103, 109, 109, 109, 109, 126, 126, 126, 126, 138, 138, 138, 138, 193, 193, 193, 193, 215, 215, 215, 215, 239, 239, 239, 239, 260, 260, 260, 260, 268, 268, 268, 268, 299, 299, 299, 299]}, "dispersion_cm-1": {"(ζ, 0, 0)": {"ζ = 0": [0, 0, 0, 47, 48, 64, 65, 65, 70, 74, 74, 77, 78, 81, 81, 86, 87, 87, 87, 89, 96, 97, 98, 99, 103, 103, 105, 112, 116, 118, 122, 123, 131, 132, 136, 140, 160, 161, 163, 191, 193, 196, 199, 204, 209, 217, 227, 235, 241, 251, 253, 256, 260, 268, 268, 272, 275, 276, 290, 295], "ζ = 1/4*": [20, 25, 35, 48, 50, 61, 62, 62, 63, 74, 76, 78, 79, 82, 82, 85, 87, 88, 88, 89, 94, 95, 96, 100, 103, 105, 105, 107, 115, 119, 122, 125, 132, 133, 134, 139, 161, 163, 166, 190, 193, 195, 195, 205, 209, 218, 223, 233, 243, 251, 253, 254, 263, 268, 268, 272, 275, 276, 291, 294], "ζ = 1/2": [35, 35, 46, 46, 56, 56, 60, 60, 69, 69, 75, 75, 80, 80, 83, 83, 87, 87, 90, 90, 92, 92, 97, 97, 103, 103, 104, 104, 118, 118, 124, 124, 133, 133, 136, 136, 162, 162, 176, 176, 194, 194, 206, 206, 208, 208, 228, 228, 248, 248, 252, 252, 268, 268, 269, 269, 276, 276, 292, 292]}, "(0, ζ, 0)": {"ζ = 0": [0, 0, 0, 47, 48, 65, 65, 66, 70, 73, 74, 77, 78, 81, 81, 86, 86, 87, 87, 89, 96, 97, 98, 99, 102, 103, 108, 112, 114, 116, 118, 122, 131, 132, 136, 139, 158, 161, 163, 191, 193, 196, 199, 202, 204, 214, 225, 235, 241, 251, 256, 260, 268, 268, 271, 272, 274, 275, 290, 295], "ζ = 1/4*": [48, 51, 56, 58, 68, 68, 73, 73, 74, 75, 80, 84, 85, 86, 88, 88, 90, 91, 92, 95, 98, 102, 103, 106, 109, 109, 109, 111, 117, 118, 121, 123, 128, 132, 133, 135, 172, 176, 190, 199, 204, 210, 211, 218, 221, 224, 229, 235, 249, 249, 251, 262, 269, 272, 274, 281, 289, 290, 290, 291], "ζ = 1/2": [63, 63, 72, 72, 73, 73, 76, 76, 81, 81, 83, 83, 84, 84, 86, 86, 89, 89, 92, 92, 102, 102, 109, 109, 109, 109, 111, 111, 118, 118, 132, 132, 136, 136, 139, 139, 196, 196, 198, 198, 213, 213, 216, 216, 237, 237, 240, 240, 247, 247, 258, 258, 271, 271, 274, 274, 298, 298, 299, 299]}, "(0, 0, ζ)": {"ζ = 0": [0, 0, 0, 47, 48, 64, 65, 65, 70, 73, 74, 77, 78, 81, 81, 86, 86, 87, 87, 89, 96, 97, 99, 99, 102, 103, 105, 112, 114, 116, 118, 123, 131, 132, 136, 139, 158, 160, 163, 165, 191, 193, 196, 199, 214, 225, 235, 241, 251, 253, 256, 258, 260, 268, 268, 274, 275, 278, 290, 295], "ζ = 1/4*": [18, 20, 36, 45, 49, 61, 65, 71, 71, 71, 73, 78, 79, 80, 82, 85, 86, 87, 88, 88, 94, 97, 99, 99, 100, 102, 105, 108, 112, 117, 120, 123, 129, 131, 135, 138, 160, 160, 163, 164, 193, 193, 196, 200, 219, 225, 228, 245, 250, 251, 253, 256, 267, 268, 268, 269, 275, 278, 291, 295], "ζ = 1/2": [33, 33, 36, 36, 66, 66, 67, 67, 72, 72, 74, 74, 79, 79, 84, 84, 86, 86, 91, 91, 91, 91, 98, 98, 100, 100, 103, 103, 114, 114, 122, 122, 131, 131, 134, 134, 161, 161, 163, 163, 195, 195, 198, 198, 223, 223, 234, 234, 252, 252, 254, 254, 268, 268, 268, 268, 276, 276, 294, 294]}}, "density_of_states": {"bin_width_cm-1": 20, "percent_of_modes": [0, 1, 4, 13, 18, 14, 10, 0, 2, 7, 5, 5, 7, 8, 6]}, "mean_frequency_cm-1": 152, "mean_frequency_by_element_cm-1": {"Ba": 97, "Cu": 103, "S": 228}, "debye_temperature_of_the_mean_frequency_K": 291, "widest_gap_cm-1": 18, "branch_groups": [{"branches": 36, "range_cm-1": [0, 140], "kinetic_energy_percent": {"Cu": 62, "Ba": 32}}, {"branches": 24, "range_cm-1": [158, 300], "kinetic_energy_percent": {"S": 92}}], "zero_point_energy_meV_per_atom": 28.2, "vibrational_free_energy_meV_per_atom": {"50 K": 27, "100 K": 23, "200 K": 1, "298 K": -33, "600 K": -177, "1000 K": -429}, "vibrational_entropy_J_per_K_mol_atoms": {"50 K": 4.8, "100 K": 13.9, "200 K": 27.7, "298 K": 36.9, "600 K": 53.8, "1000 K": 66.4}, "isochoric_heat_capacity_J_per_K_mol_atoms": {"50 K": 9.2, "100 K": 16.9, "200 K": 22.2, "298 K": 23.6, "600 K": 24.6, "1000 K": 24.8}, "isochoric_specific_heat_at_298_K_J_per_g_K": 0.359, "mean_on_site_force_constant_N_per_m": {"Ba": 86, "Cu": 46, "S": 104}, "rms_displacement_along_one_axis_at_298_K_Å": {"Ba": 0.093, "Cu": 0.126, "S": 0.089}, "rms_displacement_along_one_axis_at_0_K_Å": {"Ba": 0.038, "Cu": 0.054, "S": 0.051}, "rms_displacement_by_axis_at_298_K_Å": {"Ba": {"a": 0.103, "b": 0.087, "c": 0.088}, "Cu": {"a": 0.128, "b": 0.128, "c": 0.123}, "S": {"a": 0.095, "b": 0.087, "c": 0.085}}}, "structure": {"cell": {"a": 9.238, "b": 4.026, "c": 10.356}, "sites": [["Ba", "4c", 0.2394, 0.25, 0.1759], ["Cu", "4c", 0.0567, 0.25, 0.8858], ["Cu", "4c", 0.0828, 0.25, 0.4561], ["S", "4c", 0.3433, 0.25, 0.4586], ["S", "4c", 0.4814, 0.25, 0.8332]], "relaxed_in": "r²SCAN", "starting_structure": "a measured one from the Crystallography Open Database"}, "ground_state": {"method": "r²SCAN", "program": "dft", "energy_above_hull_meV_per_atom": 9, "magnetic_order": "none"}, "notes_on_the_results": {"notes": ["The optical frequencies at Γ are without the shift of the longitudinal modes, which takes none above the highest.", "The zone's boundary is listed only where a wave doubles the cell. The softest mode there has 46% of its kinetic energy on Ba, 42% on Cu and 12% on S, and moves the atoms mostly along a. Cu moves furthest.", "The remaining notes are on the crystal's structure and ground state.", "The crystal lies 9 meV per atom above another structure of this formula, one from our own calculations in space group P2_1/c."]}, "run_times": {"this_property": ["r²SCAN single point, 26 runs: from 32 s (20 atoms, 64 k-points) to 9.0 min (80 atoms, 16 k-points) on 4 vCPUs, summing to 55 min.", "r²SCAN single point, 76 runs: from 15 s (20 atoms, 64 k-points) to 1.8 min (80 atoms, 16 k-points) on 16 vCPUs, summing to 66 min.", "r²SCAN single point, 11 runs (80 atoms, 16 k-points): 5 s each on one H100 GPU, summing to 52 s.", "r²SCAN DFPT permittivity and Born charges with their ground state (20 atoms, 72 k-points, 200-point k-mesh for the density and further k-points of its own for the field's response): 7 s on one H100 GPU.", "phonopy, phonon spectrum and thermal properties from given force constants (20 atoms): 4 s on 4 vCPUs (AMD EPYC).", "phonopy, phonon density of states from given force constants (20 atoms): 2 s on 4 vCPUs (AMD EPYC).", "phonopy, phonon dispersion from given force constants (20 atoms): 2 s on 4 vCPUs (AMD EPYC).", "Together these used 21 vCPU-hours and 60 s of an H100."]}}